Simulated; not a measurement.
{"formula": "Na3SbS4", "space_group": "P-42_1c", "property": "the optical frequencies, with the atoms that move in each", "method": {"name": "lattice dynamics at Γ, starting from the crystal as relaxed in LDA", "program": "our DFT code", "run_in": "LDA", "as_run": ["Our DFT code calculated the vibrations at Γ by perturbation theory in LDA, for the relaxed crystal."], "in_general": "The harmonic frequencies at the zone centre of the primitive cell are calculated in the ground state's own method and magnetic order, for a metal or an insulator. They leave out the longitudinal shift, anharmonicity and the rest of the zone, so they can't show that a crystal is stable. Against 15 or more crystals' measurements, r²SCAN's and HSE06's highest frequency was typically 2 or 3% off, more if soft. Our DFT code gives the force constants, or VASP the forces on displaced atoms, from which our own scripts take them. The scripts impose the crystal's symmetry and the acoustic sum rule, and find the modes."}, "notes": ["Our DFT code calculated the vibrations at Γ by perturbation theory in LDA, for the relaxed crystal."], "structure": {"cell": {"a": 6.95, "c": 7.073}, "sites": [["Na", "2a", 0, 0, 0], ["Na", "4d", 0, 0.5, 0.0578], ["Sb", "2b", 0, 0, 0.5], ["S", "8e", 0.1785, 0.2113, 0.3112]], "relaxed_in": "LDA", "starting_structure": "a measured one from the Crystallography Open Database"}, "values": {"lowest_optical_vibration_at_Γ_in_cm⁻¹": 29, "highest_vibration_at_Γ_without_the_longitudinal_shift_in_cm⁻¹": 384}, "notes_on_the_results": {"notes": ["Optical vibrations at Γ in cm⁻¹, each with the element that has the largest share of its kinetic energy: 29 (×2, 61% Na), 63 (76% Na), 69 (×2, 73% Na), 78 (×2, 47% Sb), 79 (59% Sb), 80 (81% Na), 111 (×2, 72% S), 113 (64% S), 115 (×2, 61% S), 129 (77% S), 133 (×2, 74% Na), 136 (72% Na), 148 (37% Na), 150 (×2, 69% Na), 151 (56% S), 155 (×2, 47% Na), 160 (99% S), 165 (72% Na), 167 (51% S), 175 (89% S), 177 (80% S), 188 (×2, 88% Na), 189 (86% S), 191 (64% S), 200 (×2, 53% S), 208 (×2, 61% S), 350 (100% S), 354 (100% S), 372 (78% S), 373 (×2, 78% S), 383 (72% S), 384 (×2, 72% S). In a polar crystal these are the transverse frequencies.", "Each element's frequency in cm⁻¹, if one of its atoms moved in every primitive cell, all in step, with the other atoms held, as a root mean square over sites and directions: Na 140, Sb 204 and S 230. The root mean square of all the frequencies at Γ, with the three acoustic ones as zero, is 197 cm⁻¹."]}, "run_times": {"this_calculation": ["Our DFT code, LDA DFPT Γ-point phonons with their ground state (16 atoms, 48 k-points): 25 s on 16 vCPUs (AMD EPYC)."]}}